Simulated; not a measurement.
{"formula": "Y2Ti2O5Se2", "space_group": "I4/mmm", "property": "electronic permittivity and Born charges", "method": {"name": "HSE06 perturbation theory, with the ions held, on the structure from r²SCAN", "program": "dft", "known_error": "In our tests of HSE06 on 19 crystals without moments, the electronic permittivity was typically 2% from the measured one, and at worst 35% too low."}, "notes": ["The indices and the reflectance, at normal incidence, hold well below the gap and above the vibrations, and the polarisability is by Clausius and Mossotti's relation. A single permittivity is a mean over directions, and the single index and the reflectance follow from the mean electronic permittivity. The principal indices are listed lowest first, and the birefringence is their spread.", "Tensors have x along a and y in the plane of a and b, and a Born tensor is that of the atom at its site's listed position, with a row for each direction of the field. An element's sites are numbered in the structure's order.", "The structure's stability wasn't tested in HSE06."], "caution": "Some of these results are doubtful; see the notes after them.", "values": {"electronic_permittivity": 6.22, "refractive_index": 2.49, "principal_refractive_indices": [2.468, 2.468, 2.548], "birefringence": 0.08, "reflectance_below_the_gap": 0.183, "electronic_polarisability_Å3_per_formula_unit": 26.4, "electronic_permittivity_tensor": [[6.09, 0, 0], [0, 6.09, 0], [0, 0, 6.49]], "born_charges_e": [{"site": "Y", "mean": 3.68, "tensor": [[3.95, 0, 0], [0, 3.95, 0], [0, 0, 3.13]]}, {"site": "Ti", "mean": 6.79, "tensor": [[6.16, 0, 0], [0, 6.16, 0], [0, 0, 8.06]]}, {"site": "O1", "mean": -3.72, "tensor": [[-0.89, 0, 0], [0, -0.89, 0], [0, 0, -9.37]]}, {"site": "O2", "mean": -3.16, "tensor": [[-1.99, 0, 0], [0, -5.27, 0], [0, 0, -2.21]]}, {"site": "Se", "mean": -2.29, "tensor": [[-2.39, 0, 0], [0, -2.39, 0], [0, 0, -2.08]]}]}, "structure": {"cell": {"a": 3.797, "c": 24.133}, "sites": [["Y", "4e", 0, 0, 0.3439], ["Ti", "4e", 0, 0, 0.0745], ["O", "2a", 0, 0, 0], ["O", "8g", 0, 0.5, 0.0936], ["Se", "4e", 0, 0, 0.201]], "relaxed_in": "r²SCAN", "starting_structure": "a calculated one from the Alexandria database"}, "ground_state": {"method": "r²SCAN", "program": "dft", "energy_above_hull_meV_per_atom": 0, "magnetic_order": "none"}, "notes_on_the_results": {"notes": ["Those differ slightly, which adds to the error of any difference between the runs, and can by itself fail a check.", "The field's first k-mesh was too coarse, so HSE06's response is from a finer one.", "Where the gap without exact exchange is narrow or closed, as it is here, HSE06's electronic permittivity can be far off.", "The remaining notes are on the crystal's structure and ground state.", "At its size, the gap in r²SCAN is typically 20 to 40% too narrow, by our tests, and can be under half the real one."]}, "run_times": {"this_property": ["HSE06 single point (11 atoms, 49 k-points): 12 s on 16 vCPUs (AMD EPYC).", "HSE06 DFPT permittivity and Born charges with their ground state (11 atoms, 49 k-points): 14 min on 16 vCPUs (AMD EPYC).", "HSE06 DFPT permittivity and Born charges with their ground state (11 atoms, 243 k-points, further k-points of its own for the field's response): 89 s on 32 vCPUs (AMD EPYC).", "Together these used 4.6 vCPU-hours."]}}